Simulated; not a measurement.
{"formula": "Ba4Cu3Ge20", "space_group": "Pm-3n", "property": "relaxed structure and ground state", "method": {"name": "PBE+D3", "program": "dft", "in_general": "The crystal is relaxed with density functional theory in a plane-wave PAW code, using PBE+D3, with spin. That is PBE, a GGA functional, with the D3(BJ) correction for dispersion forces. DFT starts from a learned potential's guess (PET-MAD or PET-OMat) where that lies near the starting structure, and from the starting structure too where the guess goes far. A few collinear magnetic orders are tried wherever a moment survives, and the relaxation keeps the starting symmetry unless such an order lowers it. All this is at 0 K, for perfectly ordered crystals, without zero-point energy, spin–orbit coupling or a Hubbard U."}, "structure": {"cell": {"a": 10.667}, "sites": [["Ba", "2a", 0, 0, 0], ["Ba", "6c", 0.25, 0, 0.5], ["Cu", "6d", 0.25, 0.5, 0], ["Ge", "16i", 0.183, 0.183, 0.183], ["Ge", "24k", 0, 0.1193, 0.3176]], "relaxed_in": "PBE+D3", "starting_structure": "a measured one from the Crystallography Open Database", "before_relaxation": {"space_group": "Pm-3n", "cell": {"a": 10.676}, "sites": [["Ba", "2a", 0, 0, 0], ["Ba", "6c", 0.25, 0, 0.5], ["Cu", "6d", 0.25, 0.5, 0], ["Ge", "16i", 0.1832, 0.1832, 0.1832], ["Ge", "24k", 0, 0.1194, 0.3148]]}}, "values": {"volume_Å3_per_atom": 22.48, "density_g_per_cm3": 6.0, "formation_energy_eV_per_atom": -0.306, "band_gap_eV": 0.0, "magnetic_order": "none"}, "measured": ["Measured at an unlisted temperature: a = 10.676 Å (Johnsen et al., Chemistry of Materials 18, 4633, 2006; COD 4002394). The relaxed volume is 0.2% smaller. In the measured cell, the relaxed fractional coordinates put every atom within 0.03 Å of its measured place."], "notes_on_the_results": {"notes": ["Relaxed Ba₄Cu₃Ge₂₀: space group Pm-3n, 54 atoms in the primitive cell, 22.48 Å³ per atom, 6.00 g/cm³", "Neighbours: Ba1 has 20 Ge (8 at 3.38 and 12 at 3.62 Å). Ba2 has 20 Ge (8 at 3.54, 8 at 3.97 and 4 at 4.12 Å) and 4 Cu at 3.77 Å. Cu has 4 Ge at 2.39 Å and 4 Ba at 3.77 Å. Ge1 has 4 Ge (1 at 2.48 and 3 at 2.52 Å), 4 Ba (1 at 3.38 and 3 at 3.97 Å) and 3 Cu at 3.97 Å [6 more Ge at 3.90 to 3.99 Å]. Ge2 has 1 Cu at 2.39 Å, 3 Ge (2 at 2.52 and 1 at 2.55 Å) and 4 Ba (2 at 3.54, 1 at 3.62 and 1 at 4.12 Å) [7 more Ge at 3.89 to 4.03 Å].", "Formation energy: −0.306 eV per atom, from bcc Ba (space group Im-3m), fcc Cu (space group Fm-3m) and Ge (space group Fd-3m).", "Magnetism: no moments survive from a start with parallel spins.", "Band gap (PBE+D3): none, so it is a metal. The density of states at the Fermi level, averaged over about 0.1 eV, is 0.30 per eV per atom."]}, "run_times": {"this_calculation": ["The learned potential PET-MAD, first guess at the structure, which DFT may not use (54 atoms): 14 s on 4 vCPUs (AMD EPYC).", "PBE+D3 single point, 3 runs (54 atoms): from 17 s (32 k-points, spin-polarised, light settings) to 31 s (3×3×3 k-mesh, spin-polarised) on 16 vCPUs, summing to 76 s.", "PBE+D3 single point (54 atoms, 32 k-points, light settings): 60 s on 4 vCPUs (AMD EPYC).", "PBE+D3 relaxation (54 atoms, 32 k-points, 4 steps): 20 s on 16 vCPUs (AMD EPYC).", "PBE+D3 single point with band energies (54 atoms, 54 k-points, bands at 19 k-points): 34 s on 16 vCPUs (Intel Xeon).", "s-dftd3, D3 dispersion energies at several volumes (54 atoms): 1 s on 4 vCPUs (AMD EPYC).", "Together these used 40 vCPU-minutes."]}}